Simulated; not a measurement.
{"formula": "ZnIn2TeS3", "space_group": "P1", "property": "infrared spectrum", "method": {"name": "r²SCAN+rVV10, from the harmonic vibrations at Γ and the Born charges, with the response to a field in r²SCAN", "program": "dft", "known_error": "In our tests of r²SCAN on 200 measured infrared and Raman lines of 41 crystals, half of the frequencies were within 1.6% and nine in ten within 7%, soft ones worst, but no intensity was compared with a measurement."}, "notes": ["By symmetry, the optical modes are 18A, seen in both Raman and infrared spectra.", "Only a few kinds of bond are examined in naming a mode's motion, so it may also stretch others.", "The lines are at their harmonic, transverse frequencies. Stability away from Γ wasn't calculated. Intensities are areas, averaged over directions and for a mole of the formula as it's written. A relative one has the largest as 100. Only the main shares of the kinetic energy are given.", "The values leave out spin–orbit coupling.", "The remaining notes are on the crystal's structure and ground state.", "The gap in r²SCAN+rVV10 is typically 20 to 30% too narrow, by our tests."], "values": {"infrared_active_lines": 18, "strongest_line_cm-1": 278, "its_intensity_km_per_mol": 590, "total_intensity_km_per_mol": 2030, "highest_polar_longitudinal_frequency_cm-1": 340, "lines": [{"frequency_cm-1": 67, "symmetry": "A", "relative_intensity": 0, "raman_active": true, "kinetic_energy": "In 47%, Te 27%"}, {"frequency_cm-1": 77, "symmetry": "A", "relative_intensity": 0, "raman_active": true, "kinetic_energy": "In 63%"}, {"frequency_cm-1": 81, "symmetry": "A", "relative_intensity": 0, "raman_active": true, "kinetic_energy": "In 52%, Zn 22%"}, {"frequency_cm-1": 88, "symmetry": "A", "relative_intensity": 0, "raman_active": true, "kinetic_energy": "In 33%, Zn 32%, Te 24%"}, {"frequency_cm-1": 108, "symmetry": "A", "relative_intensity": 2, "raman_active": true, "kinetic_energy": "Zn 42%, S 30%, In 26%"}, {"frequency_cm-1": 119, "symmetry": "A", "relative_intensity": 13, "raman_active": true, "kinetic_energy": "In 52%, S 32%"}, {"frequency_cm-1": 163, "symmetry": "A", "relative_intensity": 10, "raman_active": true, "kinetic_energy": "Zn 37%, Te 34%, S 18%"}, {"frequency_cm-1": 170, "symmetry": "A", "relative_intensity": 11, "raman_active": true, "kinetic_energy": "Te 49%, In 33%"}, {"frequency_cm-1": 179, "symmetry": "A", "relative_intensity": 9, "raman_active": true, "kinetic_energy": "Te 51%, In 36%"}, {"frequency_cm-1": 210, "symmetry": "A", "relative_intensity": 4, "raman_active": true, "kinetic_energy": "S 66%, In 19%"}, {"frequency_cm-1": 231, "symmetry": "A", "relative_intensity": 20, "raman_active": true, "kinetic_energy": "S 57%, Zn 24%, In 18%"}, {"frequency_cm-1": 240, "symmetry": "A", "relative_intensity": 27, "raman_active": true, "kinetic_energy": "S 54%, Zn 26%, In 19%"}, {"frequency_cm-1": 278, "symmetry": "A", "relative_intensity": 100, "raman_active": true, "kinetic_energy": "S 78%, In 15%", "motion": "stretches In–S and Zn–S"}, {"frequency_cm-1": 291, "symmetry": "A", "relative_intensity": 58, "raman_active": true, "kinetic_energy": "S 88%", "motion": "stretches In–S"}, {"frequency_cm-1": 300, "symmetry": "A", "relative_intensity": 62, "raman_active": true, "kinetic_energy": "S 89%", "motion": "stretches In–S"}, {"frequency_cm-1": 307, "symmetry": "A", "relative_intensity": 6, "raman_active": true, "kinetic_energy": "S 89%", "motion": "stretches In–S"}, {"frequency_cm-1": 314, "symmetry": "A", "relative_intensity": 18, "raman_active": true, "kinetic_energy": "S 88%", "motion": "stretches In–S"}, {"frequency_cm-1": 316, "symmetry": "A", "relative_intensity": 3, "raman_active": true, "kinetic_energy": "S 92%", "motion": "stretches In–S"}]}, "structure": {"cell": {"a": 5.636, "b": 5.672, "c": 6.837, "alpha": 112.42, "beta": 112.2, "gamma": 91.64}, "sites": [["Zn", "1a", 0, 0, 0], ["In", "1a", 0.5124, 0.4818, 0.9941], ["In", "1a", 0.7378, 0.2176, 0.4791], ["Te", "1a", 0.1402, 0.6466, 0.703], ["S", "1a", 0.3581, 0.3534, 0.2422], ["S", "1a", 0.6344, 0.0946, 0.7533], ["S", "1a", 0.8934, 0.8575, 0.2417]], "relaxed_in": "r²SCAN+rVV10", "starting_structure": "a calculated one from the Open Quantum Materials Database"}, "ground_state": {"method": "r²SCAN+rVV10", "program": "dft", "energy_above_hull_meV_per_atom": 46, "magnetic_order": "none"}, "notes_on_the_results": {"notes": ["The Born charges, as means over directions and each element's atoms, are 2.04 for Zn, 2.82 for In, −1.20 for Te and −2.17 for S. A line's dipole needn't follow from the mean Born charges, since their principal values run from −1.67 to −0.34 for Te and from −2.75 to −1.26 for S."]}, "run_times": {"this_property": ["r²SCAN+rVV10 finite-difference Γ-point phonons with their ground state (7 atoms, 96 k-points): 99 s on 16 vCPUs (AMD EPYC).", "r²SCAN DFPT permittivity and Born charges with their ground state (7 atoms, 96 k-points, 294-point k-mesh for the density and further k-points of its own for the field's response): 72 s on 16 vCPUs (AMD EPYC).", "Together these used 46 vCPU-minutes."]}}